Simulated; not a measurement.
{"formula": "Zr2Ni7", "space_group": "C2/m", "property": "magnetic ground state among collinear orders", "method": {"name": "r²SCAN", "program": "dft", "known_error": "On metals of V to Ni other than oxides and halides in our tests, it told rightly whether a magnet has a net moment or is an antiferromagnet in 82 of 96, made strong magnets' net moments 14% too large on average, and gave moments to 13 of 22 that have no magnetic order. Its competing phases and elements may have used one too. Put on one zero, their energies agreed within 0.13 meV per atom in nine of ten, but about one magnetic run in fifty ended in another state."}, "structure": {"cell": {"a": 4.648, "b": 8.157, "c": 6.24, "beta": 106.02}, "sites": [["Zr", "4i", 0.1083, 0, 0.2723], ["Ni", "2b", 0, 0.5, 0], ["Ni", "4e", 0.25, 0.25, 0], ["Ni", "8j", 0.1268, 0.3337, 0.3434]], "relaxed_in": "r²SCAN", "starting_structure": "a calculated one from the Materials Project"}, "values": {"magnetic_order": "none", "kind_of_order_is_decided_in_this_method": true, "net_moment_μB_per_formula_unit": 0.0}, "ground_state": {"method": "r²SCAN", "program": "dft", "energy_above_hull_meV_per_atom": 0}, "notes_on_the_results": {"notes": ["The crystal's relaxation began in space group C2/m with 18 atoms in the primitive cell, and ended within 0.03 Å of a smaller cell in that group.", "No lower state came from starting with parallel or opposed spins."]}}